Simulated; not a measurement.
{"formula": "C24H32O5", "space_group": "P1", "property": "band gap", "method": {"name": "HSE06, without phonons or spin–orbit coupling, but for the values that name the coupling", "program": "dft", "known_error": "In our tests on crystals of molecules or rare-gas atoms, HSE06's gap was 2 to 4.6 eV narrower than our G₀W₀'s and 3.8 narrower than one measured band gap, though 0.3 above one edge of absorption."}, "notes": ["Coordinates of k are in the reciprocal axes of the conventional cell."], "structure": {"cell": {"a": 5.472, "b": 8.143, "c": 12.202, "alpha": 88.21, "beta": 87.54, "gamma": 75.1}, "sites": [["C", "1a", 0, 0, 0], ["C", "1a", 0.0154, 0.6153, 0.5043], ["C", "1a", 0.0636, 0.5245, 0.2573], ["C", "1a", 0.1141, 0.208, 0.7423], ["C", "1a", 0.1736, 0.4236, 0.3602], ["C", "1a", 0.2396, 0.2321, 0.3398], ["C", "1a", 0.3242, 0.1191, 0.4408], ["C", "1a", 0.3908, 0.9321, 0.4104], ["C", "1a", 0.3742, 0.1308, 0.1596], ["C", "1a", 0.4905, 0.5881, 0.7118], ["C", "1a", 0.4902, 0.721, 0.7804], ["C", "1a", 0.5359, 0.2352, 0.9816], ["C", "1a", 0.5449, 0.1631, 0.4946], ["C", "1a", 0.5762, 0.1253, 0.0724], ["C", "1a", 0.6654, 0.5505, 0.6241], ["C", "1a", 0.6689, 0.8147, 0.762], ["C", "1a", 0.6942, 0.6036, 0.1315], ["C", "1a", 0.7225, 0.2292, 0.8995], ["C", "1a", 0.79, 0.5241, 0.2399], ["C", "1a", 0.8117, 0.0078, 0.0805], ["C", "1a", 0.8414, 0.6452, 0.6039], ["C", "1a", 0.844, 0.7765, 0.6746], ["C", "1a", 0.8695, 0.571, 0.0327], ["C", "1a", 0.9558, 0.1109, 0.9089], ["H", "1a", 0.0314, 0.6237, 0.0435], ["H", "1a", 0.0683, 0.3404, 0.7681], ["H", "1a", 0.074, 0.198, 0.3085], ["H", "1a", 0.1836, 0.9102, 0.0069], ["H", "1a", 0.1843, 0.464, 0.1883], ["H", "1a", 0.21, 0.611, 0.5259], ["H", "1a", 0.2284, 0.706, 0.2221], ["H", "1a", 0.1613, 0.1437, 0.4989], ["H", "1a", 0.2338, 0.8985, 0.3722], ["H", "1a", 0.1916, 0.2067, 0.1307], ["H", "1a", 0.2921, 0.1778, 0.6947], ["H", "1a", 0.3519, 0.4569, 0.3749], ["H", "1a", 0.3533, 0.0025, 0.1792], ["H", "1a", 0.3509, 0.5153, 0.7253], ["H", "1a", 0.3512, 0.7527, 0.8475], ["H", "1a", 0.3545, 0.3272, 0.9736], ["H", "1a", 0.4385, 0.851, 0.4836], ["H", "1a", 0.5552, 0.903, 0.3533], ["H", "1a", 0.4855, 0.2888, 0.5304], ["H", "1a", 0.6179, 0.0709, 0.5599], ["H", "1a", 0.6668, 0.4483, 0.5695], ["H", "1a", 0.6694, 0.9181, 0.8158], ["H", "1a", 0.6672, 0.5912, 0.3061], ["H", "1a", 0.6852, 0.3169, 0.8301], ["H", "1a", 0.6998, 0.1619, 0.4347], ["H", "1a", 0.7708, 0.6268, 0.9597], ["H", "1a", 0.7666, 0.3939, 0.2407], ["H", "1a", 0.848, 0.9217, 0.1511], ["H", "1a", 0.9422, 0.4336, 0.0233], ["H", "1a", 0.9833, 0.8497, 0.6605], ["H", "1a", 0.9571, 0.722, 0.446], ["H", "1a", 0.9616, 0.1914, 0.6919], ["O", "1a", 0.0708, 0.698, 0.2604], ["O", "1a", 0.1503, 0.0939, 0.8339], ["O", "1a", 0.4375, 0.2035, 0.2563], ["O", "1a", 0.4754, 0.6883, 0.1235], ["O", "1a", 1.0105, 0.4602, 0.4548]], "relaxed_in": "r²SCAN+rVV10", "starting_structure": "a measured one from the Crystallography Open Database"}, "values": {"band_gap_eV": 4.58, "gap_type": "direct", "valence_top_at": "zone-boundary point k = (0.5, 0.5, 0.5)", "conduction_bottom_at": "zone-boundary point k = (0.5, 0.5, 0.5)", "least_direct_gap_eV": 4.58, "band_gap_with_spin_orbit_eV": 4.58}, "ground_state": {"method": "r²SCAN+rVV10", "program": "dft", "energy_above_hull_meV_per_atom": 167, "band_gap_eV": 3.6, "magnetic_order": "none"}, "notes_on_the_results": {"notes": ["Spin–orbit coupling doesn't change the gap in r²SCAN on this structure, and so is taken not to change HSE06's.", "The remaining notes are on the crystal's structure and ground state.", "Its volume ends 6% smaller than in the measured structure from which it began. The calculation leaves out thermal and zero-point expansion."]}, "run_times": {"this_property": ["HSE06 single point with band energies (61 atoms, 16 k-points, bands at 4 k-points): 34 s on 32 vCPUs (Intel Xeon).", "r²SCAN single point, 2 runs (61 atoms): 12 s (24 k-points) and 29 s (96 k-points) on 16 vCPUs.", "r²SCAN single point with band energies, 2 runs (61 atoms, 24 k-points): 32 s (bands at 60 k-points) and 72 s (bands at 82 k-points) on 16 vCPUs (Intel Xeon).", "r²SCAN+SOC single point with band energies (61 atoms, 24 k-points, with a search for the band edges over many further k-points): 3.6 min on 16 vCPUs (Intel Xeon).", "Together these used 1.9 vCPU-hours.", "Of these, the runs added for a study of the band edges with spin–orbit coupling (methods run: r²SCAN, r²SCAN+SOC) used 97 vCPU-minutes.", "A calculation may also rest on runs that weren't added for it."]}}